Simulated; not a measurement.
{"formula": "Si2ON2", "space_group": "Cmc2_1", "property": "point defect", "of": {"defect": "C on O's site"}, "method": {"name": "HSE06 supercell at one k-point, with the atoms relaxed from where r²SCAN left them after a search in PBEsol, and corrected for its size, with r²SCAN's changes of energy in a larger supercell of 160 atoms", "program": "VASP 6.6.1, with our DFT code for the band gap and the permittivities, and pydefect 0.10.1 for the correction", "known_error": "Only two deep acceptors' levels were checked, which were 0.06 and 0.13 eV deeper than measured; those tests had no larger supercell and no relaxation in the hybrid."}, "notes": ["Charges from +2 to −2 were calculated, in a supercell of 80 atoms whose images lie 10.5 Å apart. There, at one mean-value k-point, away from Γ, VASP relaxed 22 defect structures with PBEsol, and then, with r²SCAN, the best at each charge that the defect held. A relaxation stops, often at its first step in the second functional, once it is predicted to gain under 4 meV more in the first or 8 meV in the second, and that gain is counted. One that runs out of steps may have up to 50 meV left. The size correction (after Kumagai and Oba) uses a static permittivity of 5.3 to 6.4 by axis.", "Each charge's spin was chosen in PBEsol, at a k-point that splits degenerate levels, so a higher one may be the true one. Only the nearest neighbours are listed, so longer bonds may be left out.", "The remaining notes are on the crystal's structure and ground state.", "The gap in r²SCAN is typically 20 to 30% too narrow, by our tests."], "caution": "Some of these results are doubtful; see the notes after them.", "values": {"host_band_gap_eV": 6.59, "stable_charges": [2, 1, 0, -1, -2], "transition_levels": [{"charges": "+2/+1", "above_valence_band_eV": 0.49, "below_conduction_band_eV": 6.09}, {"charges": "+1/0", "above_valence_band_eV": 0.72, "below_conduction_band_eV": 5.87}, {"charges": "0/-1", "above_valence_band_eV": 3.43, "below_conduction_band_eV": 3.15}, {"charges": "-1/-2", "above_valence_band_eV": 4.95, "below_conduction_band_eV": 1.64}], "capture_of_a_carrier": {"charge_before": -1, "captures": "hole", "zero_phonon_line_eV": 3.43, "relaxation_energy_eV": 1.09, "mean_phonon_energy_meV": 83, "huang_rhys_factor": 13.1, "classical_barrier_to_nonradiative_capture_eV": 1.26, "emission_peak_if_radiative_eV": 2.34, "emission_width_at_300_K_eV": 0.74}}, "structure": {"cell": {"a": 8.885, "b": 5.501, "c": 4.856}, "sites": [["Si", "8b", 0.1768, 0.1506, 0], ["O", "4a", 0, 0.2108, 0.0513], ["N", "8b", 0.2183, 0.1241, 0.6552]], "relaxed_in": "r²SCAN", "starting_structure": "a measured one from the Crystallography Open Database"}, "ground_state": {"method": "r²SCAN", "program": "our DFT code", "energy_above_hull_meV_per_atom": 0, "magnetic_order": "none"}, "notes_on_the_results": {"notes": ["VASP then relaxed the perfect cell and five of the defect's structures in HSE06, on the same lattice. The perfect cell's atoms moved by up to 0.03 Å, which gained 0.02 eV, and the defect's structures were given the same moves beforehand. The valence-band top is the perfect cell's highest level, moved by r²SCAN's step from its k-point to the true top. The gap of 6.59 eV is HSE06's by our DFT code on r²SCAN's structure, less the 0.02 eV by which relaxing narrowed it at the cell's k-point.", "With r²SCAN, VASP also relaxed the states that are stable or nearly so in a larger supercell, of 160 atoms whose images lie 13.2 Å apart, and corrected them likewise. That changed their energies by +0.15 eV at +2, +0.08 eV at +1, −0.03 eV at 0, −0.05 eV at −1 and −0.07 eV at −2. HSE06 wasn't run in that cell, and its energies at those charges are given the same changes. A still larger cell might move a level by up to as much again, either way.", "As the Fermi level rises through the gap, the defect's charge goes from +2 to +1, then 0, then −1, then −2. (+2/+1) lies 0.49 eV above the valence-band top and 6.09 eV below the conduction-band bottom. (+1/0) lies 0.72 eV above the valence-band top and 5.87 eV below the conduction-band bottom. (0/−1) lies 3.43 eV above the valence-band top and 3.15 eV below the conduction-band bottom. (−1/−2) lies 4.95 eV above the valence-band top and 1.64 eV below the conduction-band bottom.", "Counting from the valence-band top, the study from r²SCAN's energies, in HSE06's gap of 6.61 eV on r²SCAN's structure, has (+2/+1) at 0.47 eV; (+1/0) at 0.52 eV; (0/−1) at 3.47 eV; (−1/−2) at 4.96 eV.", "At a charge of −2, it has 2 Si at 1.68 Å, where O had 2 Si at 1.62 Å, and lies 0.5 Å off the site. At a charge of −1, with one unpaired electron and 78% of the atoms' spin on one C, it has 2 Si at 1.73 Å, where O had 2 Si at 1.62 Å, and lies 0.4 Å off the site. At a charge of 0, with two unpaired electrons and 81% of the atoms' spin on one C, it has 2 Si at 1.79 Å, where O had 2 Si at 1.62 Å. At a charge of +1, with one unpaired electron and 74% of the atoms' spin on one C, it has 1 O at 1.45 Å, where O had 2 Si at 1.62 Å, and lies 0.9 Å off the site, and one O atom has moved 1.0 Å towards the defect's site. At a charge of +2, it has 1 O at 1.28 Å, where O had 2 Si at 1.62 Å, and lies 0.9 Å off the site, and one O atom has moved 1.2 Å towards the defect's site.", "The defect's own relaxation in HSE06 gained 0.02 eV at +2, 0.01 eV at +1, 0.01 eV at 0, 0.00 eV at −1 and 0.01 eV at −2.", "At a charge of −1 the defect can capture a hole from the valence-band top, which frees 3.43 eV. The atoms then move, by 1.7 amu^½ Å in mass-weighted distance, and give 1.09 eV to phonons, so the emission peaks at 2.34 eV. Of that relaxation, 0.30 eV is the correction for the cell's size, mostly for the ions' polarisation beyond it. The motion and its forces are only those within the cell. By the forces that set off that motion, the phonons' mean energy is 83 meV, and so the Huang–Rhys factor is 13. That makes the band 0.71 eV wide at half its height in the cold, and 0.74 eV at 300 K. The two states' parabolas cross 1.3 eV up, which is the classical barrier to capture without light. Any error in HSE06's gap passes into these energies. Stiff modes rule the phonons' mean energy, so the Huang–Rhys factor is a lower bound. In our one test, HSE06 put the emission of C in GaN 0.6 eV too low.", "The charge +1 is stable by only 0.11 eV, which is within this method's error, so it may not be stable at all. HSE06 often makes so wide a gap too narrow, by a few tenths of an eV or, in the widest, by over 2 eV, so levels may lie further from one edge or both than is given, and one just inside the true gap may be missed."]}, "run_times": {"this_property": ["Our DFT code, r²SCAN single point (10 atoms, 72 k-points): 4 s on 4 vCPUs (AMD EPYC).", "Our DFT code, HSE06 single point with band energies (10 atoms, 60 k-points, bands at 2 k-points): 28 s on 16 vCPUs (AMD EPYC).", "Our DFT code, r²SCAN single point with band energies (10 atoms, 180 k-points, bands at 4 k-points): 5 s on 4 vCPUs (AMD EPYC).", "Our DFT code, r²SCAN DFPT Γ-point phonons, permittivity and Born charges with their ground state (10 atoms, 72 k-points, further k-points of its own for the field's response): 14 s on 16 vCPUs (AMD EPYC).", "pydefect, finite-size charge corrections, 28 runs: 2 s each on 4 vCPUs, summing to 56 s.", "Its runs, timed or not, include those on the perfect crystal, and the semilocal search for the defect's structures."]}}